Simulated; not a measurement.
{"formula": "MgZnMo2N4", "space_group": "P-3m1", "property": "elastic stiffness", "method": {"name": "r²SCAN, from the stresses under strains of about 1% with the atoms relaxed, at 0 K", "program": "dft", "known_error": "In our tests of r²SCAN on semiconductors and insulators without moments, the bulk modulus was typically 6% from the measured one (167 crystals), and the shear modulus 4%, mostly too high (57)."}, "notes": ["The constants are the independent ones, in Voigt's notation, with x along a and y in the plane of a and b.", "The first three moduli are a polycrystal's, as Hill's means of Reuss's and Voigt's bounds, and they give the sound speeds and the Debye temperature. The hydrostatic bulk modulus is a single crystal's, in the limit of zero pressure. The minimum conductivity is Cahill's estimate of what vibrations alone would carry in the same solid fully disordered, at high temperature, and isn't the crystal's.", "An elastically stable crystal can still have unstable vibrations."], "caution": "Some of these results are doubtful; see the notes after them.", "values": {"bulk_modulus_GPa": 264, "shear_modulus_GPa": 134, "young_modulus_GPa": 344, "poisson_ratio": 0.28, "elastically_stable": true, "elastic_constants_GPa": {"C11": 539, "C12": 163, "C13": 89.8, "C33": 613, "C44": 68.8, "C14": -13.4}, "density_g_per_cm3": 7.11, "hydrostatic_bulk_modulus_GPa": 264, "bulk_modulus_bounds_GPa": [264, 264], "shear_modulus_bounds_GPa": [113, 155], "universal_anisotropy_index": 1.8, "bulk_over_shear_modulus": 1.97, "young_moduli_along_x_y_z_GPa": [479, 479, 590], "linear_compressibilities_along_x_y_z_per_TPa": [1.26, 1.26, 1.26], "longitudinal_sound_speed_km_per_s": 7.89, "transverse_sound_speed_km_per_s": 4.34, "mean_sound_speed_km_per_s": 4.84, "debye_temperature_K": 672, "minimum_lattice_thermal_conductivity_W_per_m_K": 2.0}, "structure": {"cell": {"a": 2.899, "c": 10.825}, "sites": [["Mg", "1a", 0, 0, 0], ["Zn", "1b", 0, 0, 0.5], ["Mo", "2c", 0, 0, 0.2503], ["N", "2d", "1/3", "2/3", 0.1295], ["N", "2d", "1/3", "2/3", 0.3697]], "relaxed_in": "r²SCAN", "starting_structure": "a calculated one from the Open Quantum Materials Database"}, "ground_state": {"method": "r²SCAN", "program": "dft", "energy_above_hull_meV_per_atom": 60, "magnetic_order": "none"}, "notes_on_the_results": {"notes": ["The crystal is so anisotropic that its polycrystal's shear modulus, and what follows from that, is only a rough guide.", "The remaining notes are on the crystal's structure and ground state.", "At its size, the gap in r²SCAN is typically 20 to 40% too narrow, by our tests, and can be under half the real one."]}, "run_times": {"this_property": ["r²SCAN relaxation in a fixed cell for the elastic constants, 5 runs (8 atoms, 784 k-points): from 11 s (2 steps) to 25 s (4 steps) on 16 vCPUs (Intel Xeon), summing to 88 s.", "r²SCAN single point for the elastic constants (8 atoms, 784 k-points): 4 s on 4 vCPUs (AMD EPYC).", "Together these used 24 vCPU-minutes."]}}